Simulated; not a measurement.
{"property": "XPS core-level shifts at a defect", "host": "β-Ga₂O₃", "formula": "Ga2O3", "space_group": "C2/m", "defect": "Pb on a site of Ga", "symbol": "Pb_Ga(-1)", "charge": -1, "series": ["Core-level shifts of Pb in β-Ga₂O₃", "Core-level shifts of the host's atoms around a guest on a site of Ga in β-Ga₂O₃"], "method": "Every value is calculated by DFT, and not measured, in the plane-wave PAW program VASP 6.6.1. The cell has 170 sites, on a lattice from r²SCAN in our DFT code, with one mean-value k-point, a cutoff of 410 eV, a finer grid for the density than usual and the PAW files Ga_d_GW, O and Pb_d. The start is the lowest state of this charge in an earlier search of many sites, shapes and spins, in r²SCAN and HSE06. Its relaxation is in the meta-GGA r²SCAN, as a closed shell. That state's bonds, charges and core levels are used to choose at most three atoms, within 5.5 Å of the defect. On that structure, r²SCAN, the screened hybrid HSE06 and the GGA PBEsol give each one's binding energy as the difference of two total energies (ΔSCF), without and with a whole core hole. Its electron leaves the cell, the valence electrons relax, and the atoms and the other core electrons are held. The hole has no spin, and there is no spin–orbit coupling. Such an energy holds a constant of the PAW file, so only its shift is given, from a reference in the same supercell. Our own code aligns each cell with the perfect one by its far atoms' core levels, and takes out the potential of a charged defect's images, as Kumagai and Oba's point charges (Phys. Rev. B 89, 195205) in the crystal's calculated static permittivity. Bader charges are from critic2, with the smooth valence density summed in the whole density's basins, so they can differ from all-electron ones. The warm-ups start from neutral atoms' density, which in a charged cell draws a harmless warning from VASP's mixer (BRMIX).", "definitions": "A positive shift is to a higher binding energy. It's that between two peaks of one sample, with one Fermi level, in the limit of few defects. A defect that moves the Fermi level also moves all the peaks together, which isn't counted. A charged defect's own potential is counted, with no screening by free carriers or by a nearby defect of the other sign. The initial-state part is from the Kohn–Sham core level in the ground state, and the screening part is the rest, which is negative where the electrons screen the hole better than at the reference. The final state is the one that an SCF with a closed shell reached, and there are no satellites, widths or intensities. Few atoms lie beside a dilute defect, so a shift doesn't show that its peak could be seen. A small v is a vacancy.", "lab_check": "This method missed its lab check, whose mark was a mean miss of 25%. On 36 shifts of a host's atom with one or two known bonds changed, r²SCAN's mean miss was 0.63 eV, or 56% of the measured shifts' mean size (59% in HSE06 and 52% in PBEsol). Of the 34 that were measured at 0.3 eV or more, it gave 33 the right sign and 1 almost no shift, but it gave the smaller shift of Si–H in silicon the wrong sign. All are lines of O, C, Si, Ge or As, so no metal's line was checked, and none was measured at a lone defect in a bulk crystal. They are of the same bond at a surface, at an interface or in a film, where its strain, screening and charge differ. Our shift was too large in 13 of the 14 where our defect was charged (mostly O–H), and too small in 15 of the 22 where it was neutral. On 6 shifts between two forms of a guest, mostly in heavily doped or implanted samples, r²SCAN's mean miss was 2.55 eV (89%), with every sign right. Most of that miss is from two shifts in SiO₂ between forms of opposite charge, which it made about 2.5 times too large.", "known_error": "In our tests in r²SCAN, a cell about twice as large moved 35 shifts at 16 charged defects by a mean 0.02 eV (1.5% of their mean size) and at most 0.08, and 12 shifts at 6 neutral ones by a mean 0.04 eV (6%) and at most 0.15, at a deep defect in silicon. A cutoff of 600 eV with harder PAW files for the light elements moved 20 shifts by a mean 0.01 eV (0.7%). Like atoms' core levels in the perfect cells differ by up to 0.04 eV, and mostly by under 0.01, so a shift of under 0.1 eV means little. Searching 47 defects again, with three times the random moves, found a state that was over 0.1 eV lower at 5 of their 154 stable charges (3%), all in oxides.", "notes": ["Pb's PAW file holds its 5s and 5p shells frozen. It wasn't tested, but in our tests on gas molecules such files made W's and Pt's 4f shifts 31 and 4% larger than all-electron ΔSCF's in PySCF."], "lines": [{"line": "Pb 4f", "atom": "Pb1", "which": "the defect's own Pb", "neighbours_in_r²SCAN": "6 O at 2.28 to 2.47 Å", "Bader_charge_in_r²SCAN_e": 1.41, "against": "the line of Pb_Ga(+1) in the same crystal", "shift_eV": {"r²SCAN": -2.19, "HSE06": -2.39, "PBEsol": -2.1}, "agreement_between_methods": "The three methods agree on the sign. They span 0.29 eV, or 13% of their mean size.", "parts_in_r²SCAN_eV": {"initial_state": -2.23, "screening": 0.04}, "alignment_and_images_included_in_r²SCAN_eV": -0.58, "reference_sites_in_r²SCAN": [{"neighbours": "6 O at 2.10 to 2.21 Å", "Bader_charge_e": 2.17}]}, {"line": "O 1s", "atom": "O2", "which": "the O whose bonds the defect changes most, or one of several such, which is on or near a site of its own, 2.3 Å from the nearest part of the defect", "neighbours_in_r²SCAN": "2 Ga at 1.79 Å and 1 Pb at 2.28 Å", "Bader_charge_in_r²SCAN_e": -1.3, "against": "the line of O on the same kind of site in the perfect crystal", "shift_eV": {"r²SCAN": -1.28, "HSE06": -1.31, "PBEsol": -1.18}, "shift_from_the_mean_line_of_all_its_sites_eV": {"r²SCAN": -1.15, "HSE06": -1.18, "PBEsol": -1.07}, "agreement_between_methods": "The three methods agree on the sign. They span 0.13 eV, or 10% of their mean size.", "parts_in_r²SCAN_eV": {"initial_state": -1.13, "screening": -0.15}, "alignment_and_images_included_in_r²SCAN_eV": -0.18, "reference_sites_in_r²SCAN": [{"share": 0.33, "neighbours": "4 Ga at 1.87 to 2.08 Å", "Bader_charge_e": -1.31, "shift_from_the_mean_eV": 0.1}, {"is_this_atom's": true, "share": 0.33, "neighbours": "3 Ga at 1.84 to 1.94 Å", "Bader_charge_e": -1.3, "shift_from_the_mean_eV": 0.12}, {"share": 0.33, "neighbours": "3 Ga at 1.84 to 1.94 Å", "Bader_charge_e": -1.3, "shift_from_the_mean_eV": -0.22}]}, {"line": "Ga 2p", "atom": "Ga9", "which": "of the Ga at and around the defect, the one with the largest initial-state shift, which is on or near a site of its own, 3.1 Å from the nearest part of the defect", "neighbours_in_r²SCAN": "6 O at 1.90 to 2.05 Å", "Bader_charge_in_r²SCAN_e": 1.99, "against": "the line of Ga on the same kind of site in the perfect crystal", "shift_eV": {"r²SCAN": -0.48, "HSE06": -0.5, "PBEsol": -0.44}, "shift_from_the_mean_line_of_all_its_sites_eV": {"r²SCAN": -0.52, "HSE06": -0.54, "PBEsol": -0.51}, "agreement_between_methods": "The three methods agree on the sign. They span 0.06 eV, or 13% of their mean size.", "parts_in_r²SCAN_eV": {"initial_state": -0.44, "screening": -0.04}, "alignment_and_images_included_in_r²SCAN_eV": -0.17, "reference_sites_in_r²SCAN": [{"share": 0.5, "neighbours": "4 O at 1.84 to 1.87 Å", "Bader_charge_e": 1.91, "shift_from_the_mean_eV": 0.04}, {"is_this_atom's": true, "share": 0.5, "neighbours": "6 O at 1.94 to 2.08 Å", "Bader_charge_e": 2.0, "shift_from_the_mean_eV": -0.04}]}], "structure_in_r²SCAN": {"shape": "One Pb lies on a 6-fold site of Ga, with 6 O at 2.28 to 2.47 Å. The site of Ga that holds Pb is of kind 2 of 2, which has 6 O at 1.94 to 2.07 Å in the perfect crystal.", "largest_force_eV_per_Å": 0.03, "triplet_above_the_closed_shell_at_this_structure_and_k_point_eV": 1.96, "nearest_and_most_shifted_atoms": {"columns": "atom, x, y and z (Å from the defect's middle), Bader charge (e), and initial-state shift (eV; Ga 2p, O 1s and Pb 4f) from its own site in the perfect crystal, or for one of the defect's own atoms from its reference", "rows": ["Pb1 0.000 0.000 0.000 +1.41 -2.23", "O2 -2.277 0.003 -0.087 -1.30 -1.13", "O3 0.605 -1.980 -1.106 -1.29 -1.00", "O4 0.605 1.981 -1.112 -1.29 -0.99", "O5 2.140 -0.001 1.110 -1.31 -0.74", "O6 -0.101 1.742 1.746 -1.30 -0.68", "O7 -0.099 -1.739 1.751 -1.30 -0.68", "O8 -1.050 0.003 -2.850 -1.30 +0.12", "Ga9 0.027 -3.135 0.281 +1.99 -0.44", "Ga10 0.027 3.138 0.268 +1.99 -0.43", "Ga11 -0.092 -1.596 -2.735 +1.89 -0.27", "Ga12 -0.092 1.603 -2.741 +1.89 -0.26", "Ga13 1.759 1.534 2.377 +2.00 -0.39", "Ga14 3.316 0.003 -0.319 +1.90 -0.28", "Ga15 1.766 -1.532 2.381 +2.00 -0.39", "Ga16 -3.036 -1.586 -0.394 +1.91 -0.44"]}, "references": {"Pb_Ga(+1)": "One Pb lies on a 6-fold site of Ga, with 6 O at 2.10 to 2.21 Å. The site of Ga that holds Pb is of kind 2 of 2, which has 6 O at 1.94 to 2.07 Å in the perfect crystal."}, "primitive_cell_Å": ["0.0000 3.0398 0.0000", "-1.3888 0.0000 5.6410", "6.1283 -1.5199 0.0022"], "supercell_matrix": [[-2, -2, -1], [-4, 1, 0], [1, -1, -2]], "nearest_image_Å": 12.6}, "run_times": ["r²SCAN relaxation in VASP, with core levels and a triplet's single point, 2 runs (170 atoms): 1,777 to 1,850 s each on 16 vCPUs (AMD EPYC).", "r²SCAN relaxation of the perfect cell in VASP, with core levels (170 atoms): 1,010 s on 16 vCPUs (AMD EPYC).", "r²SCAN single point in VASP, and its Bader charges in critic2, 3 runs (170 atoms): 540 to 729 s each on 16 vCPUs (AMD EPYC, Intel Xeon).", "r²SCAN single points without a core hole and with each, in VASP, from a semilocal warm-up, 4 runs (170 atoms): 890 to 3,132 s each on 16 vCPUs (AMD EPYC).", "HSE06 single point without a core hole, in VASP, from a semilocal warm-up, 3 runs (170 atoms): 2,180 to 2,408 s each on 16 vCPUs (AMD EPYC).", "HSE06 single point with a core hole, in VASP, from a semilocal warm-up, 9 runs (170 atoms): 2,048 to 4,046 s each on 16 vCPUs (AMD EPYC, Intel Xeon).", "PBEsol single points without a core hole and with each, in VASP, from a semilocal warm-up, 4 runs (170 atoms): 615 to 984 s each on 16 vCPUs (AMD EPYC, Intel Xeon).", "PBEsol single point without a core hole, in VASP, from a semilocal warm-up (170 atoms): 371 s on 16 vCPUs (AMD EPYC)."]}